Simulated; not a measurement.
{"material": "amorphous Ta₇₁Sc₂₉ oxide", "family": "amorphous high-κ oxides", "design": {"base": "Ta", "second": "Sc", "second_percent": 29, "third": null, "third_percent": 0, "fourth": null, "fourth_percent": 0, "nitrogen": 0}, "nominal_atomic_percent": {"O": 68.85, "Sc": 9.03, "Ta": 22.12}, "method": "One cell of this glass, which learned potentials quenched from the melt and DFT then relaxed. One cell's values scatter about the glass's. Springs kept the hot anions from pairing. So fast a quench leaves more disorder than a real glass has, and the composition may really crystallise or unmix. VASP then calculated the cells in r²SCAN+rVV10 at one k-point, without spin. A cell counts as relaxed if no force is over 0.15 eV/Å. A learned potential proposes how the ions follow a strain or a field, and directions in which it slides are pinned. That can leave one cell's modulus a fifth too high. The moduli are Voigt's averages, an upper bound. Neighbours are counted within 1.32 times the cation's usual distance to its three nearest anions, and their means are over the cations. The mean bond length averages each kind of bond's median. The formation energy is from the elements' crystals and molecules, whose runs had their own cutoff and k-meshes, with no correction. The electrons' responses are plain r²SCAN's. The spectrum is of independent electrons on a finer mesh, with the empty bands raised by HSE06's shift. Tauc's line is fitted where α is 30,000 to 200,000 per cm, and no gap is given where it ends well below the cells' lowest transitions. The index is at 633 nm, from ε∞ in a finite field, with that spectrum's dispersion.", "check_against_measurements": {"summary": "Against measurements on dense films and bulk glasses of oxides and oxynitrides, this method's mean error, and its root-mean-square error in a change, were: density 1% low and 5% (45 cases); Young's modulus 18% low and 21% (29 cases); index 1% high and 3% (34 cases); dielectric constant κ 3% low and 37% (76 cases); Tauc gap 13% low and 23% (31 cases, and 1 with no value). Over amorphous materials of all sorts, they were 1% high and 2% for 50 bond lengths, and 1% high and 13% for 53 coordination numbers. No formation energy or thermal conductivity was compared.", "properties": {"density": {"bar": "met", "least_change_taken_as_resolved": "12%"}, "Young's modulus": {"bar": "missed, with an error in a change of 21% (23% among films), against a bar of 11% and 64% for predicting no change", "least_change_taken_as_resolved": "26%"}, "refractive index": {"bar": "missed, with an error in a change of 4.1% among films, against a bar of 3.5% and 19% for predicting no change", "least_change_taken_as_resolved": "7%"}, "dielectric constant κ": {"bar": "missed, with an error in a change of 37% (45% among films), against a bar of 15% and 90% for predicting no change", "least_change_taken_as_resolved": "57%"}, "Tauc gap": {"bar": "missed, with an error in a change of 23%, against a bar of 9% and 39% for predicting no change", "least_change_taken_as_resolved": "26%"}, "mean bond length": {"bar": "missed, with an error in a change of 2.7% among films, against a bar of 2% and 22% for predicting no change", "least_change_taken_as_resolved": "4%"}, "mean coordination number": {"bar": "missed, with an error in a change of 13% (15% among films), against a bar of 10% and 69% for predicting no change", "least_change_taken_as_resolved": "17%"}}}, "atoms_in_the_cell": {"O": 71, "Sc": 9, "Ta": 23}, "density_g_per_cm3": 6.843, "youngs_modulus_gpa": 102.07, "mean_coordination": 5.719, "mean_bond_length_angstrom": 2.005, "formation_energy_ev_per_atom": -3.218, "bulk_modulus_gpa": 88.54, "shear_modulus_gpa": 39.022, "failures": [], "structure_from_the_learned_potential": {"cubic_cell_side_angstrom": 11.203, "positions_angstrom": {"O": [[2.476, 10.808, 10.617], [8.725, 0.911, 8.432], [5.943, 1.401, 6.539], [5.799, 7.118, 5.64], [8.047, 4.517, 9.601], [8.31, 0.892, 5.757], [11.128, 7.186, 9.041], [10.751, 8.953, 5.295], [9.431, 2.563, 10.753], [5.304, 10.899, 4.335], [7.517, 3.478, 1.424], [5.201, 5.72, 3.617], [7.016, 8.192, 3.448], [9.203, 2.337, 3.265], [2.898, 0.622, 2.914], [4.394, 4.517, 7.645], [5.068, 10.624, 10.974], [8.085, 6.016, 2.401], [2.111, 0.227, 8.058], [9.26, 8.552, 7.22], [10.778, 0.419, 6.924], [5.234, 7.939, 10.505], [0.457, 7.215, 3.297], [7.662, 4.432, 4.276], [1.96, 5.4, 8.274], [8.216, 6.56, 5.46], [9.728, 3.0, 6.72], [7.463, 3.947, 6.744], [10.03, 8.781, 1.848], [1.922, 3.396, 3.361], [11.197, 11.142, 3.268], [0.862, 7.239, 0.504], [5.483, 4.177, 10.365], [6.694, 2.508, 8.731], [0.145, 1.915, 1.735], [1.003, 3.933, 5.96], [2.532, 7.892, 9.74], [0.114, 1.251, 10.071], [7.056, 9.159, 8.583], [1.6, 9.313, 2.81], [10.023, 9.956, 9.941], [10.171, 4.698, 4.339], [7.514, 0.831, 10.84], [1.075, 9.008, 7.443], [8.764, 7.138, 10.397], [3.269, 10.825, 5.72], [0.044, 4.807, 10.28], [2.535, 5.799, 2.693], [3.603, 8.054, 3.698], [7.299, 9.629, 5.679], [3.273, 8.656, 1.106], [3.348, 8.028, 6.445], [7.49, 0.22, 2.421], [3.103, 5.221, 5.331], [7.604, 9.179, 0.148], [4.041, 9.684, 8.567], [9.604, 0.166, 0.877], [1.403, 2.693, 8.134], [1.793, 2.836, 11.042], [3.73, 2.104, 9.757], [2.844, 5.33, 10.892], [9.032, 10.279, 3.888], [3.277, 2.332, 6.375], [6.838, 6.588, 8.407], [5.63, 9.864, 2.182], [4.746, 2.564, 4.153], [4.167, 3.333, 1.458], [0.906, 1.54, 4.996], [0.665, 6.615, 5.85], [10.347, 4.317, 1.527], [9.794, 5.788, 7.286]], "Sc": [[9.331, 10.394, 6.108], [9.577, 5.615, 9.325], [7.322, 7.99, 6.851], [7.333, 2.992, 10.642], [3.739, 9.975, 2.916], [10.187, 8.356, 11.111], [0.976, 5.254, 4.365], [6.258, 4.534, 8.425], [3.876, 4.128, 3.248]], "Ta": [[6.986, 6.325, 3.903], [2.701, 4.038, 7.03], [10.982, 7.707, 7.021], [1.968, 7.453, 2.062], [4.02, 6.938, 5.126], [6.987, 7.88, 9.833], [1.379, 1.613, 3.192], [7.721, 2.004, 7.157], [6.674, 10.651, 0.686], [9.029, 4.779, 5.852], [3.746, 9.235, 10.476], [11.097, 3.173, 0.181], [1.539, 6.301, 9.843], [0.247, 2.108, 6.68], [9.497, 0.509, 10.12], [8.732, 4.157, 2.575], [10.986, 9.114, 3.407], [6.953, 10.031, 3.844], [2.781, 9.811, 7.208], [3.77, 3.668, 10.93], [2.062, 1.173, 9.674], [4.529, 1.241, 5.401], [9.476, 0.625, 2.634]]}}, "structure_relaxed_by_dft": {"cubic_cell_side_angstrom": 11.143, "positions_angstrom": {"O": [[2.401, 10.747, 10.526], [8.643, 0.786, 8.302], [5.845, 1.372, 6.556], [5.785, 7.035, 5.641], [8.005, 4.492, 9.552], [8.162, 0.859, 5.63], [11.052, 7.179, 9.045], [10.648, 8.864, 5.293], [9.364, 2.543, 10.641], [5.282, 10.864, 4.341], [7.491, 3.415, 1.426], [5.172, 5.685, 3.613], [7.007, 8.162, 3.463], [9.193, 2.341, 3.296], [2.926, 0.657, 2.867], [4.364, 4.506, 7.6], [5.001, 10.636, 10.966], [8.063, 5.993, 2.391], [2.037, 0.297, 7.922], [9.198, 8.477, 7.232], [10.705, 0.397, 6.839], [5.183, 7.909, 10.469], [0.45, 7.168, 3.268], [7.624, 4.395, 4.267], [1.934, 5.452, 8.194], [8.203, 6.517, 5.452], [9.686, 2.928, 6.658], [7.424, 3.914, 6.698], [10.018, 8.743, 1.809], [1.885, 3.392, 3.311], [0.019, 11.08, 3.236], [0.889, 7.196, 0.506], [5.474, 4.165, 10.309], [6.669, 2.488, 8.672], [0.099, 1.863, 1.696], [0.956, 3.895, 5.915], [2.538, 7.872, 9.679], [0.099, 1.269, 9.986], [7.005, 9.124, 8.566], [1.619, 9.271, 2.89], [10.0, 9.888, 9.857], [10.113, 4.695, 4.277], [7.468, 0.82, 10.731], [1.064, 8.951, 7.434], [8.719, 7.1, 10.378], [3.199, 10.743, 5.613], [0.065, 4.771, 10.205], [2.552, 5.771, 2.689], [3.613, 7.995, 3.674], [7.258, 9.549, 5.681], [3.239, 8.671, 1.113], [3.35, 7.999, 6.411], [7.45, 0.272, 2.431], [3.066, 5.167, 5.3], [7.537, 9.15, 0.178], [4.014, 9.714, 8.515], [9.521, 0.156, 0.841], [1.391, 2.763, 8.144], [1.806, 2.786, 10.999], [3.742, 2.077, 9.675], [2.843, 5.292, 10.831], [9.017, 10.215, 3.853], [3.182, 2.312, 6.357], [6.814, 6.548, 8.395], [5.622, 9.804, 2.207], [4.731, 2.575, 4.161], [4.181, 3.261, 1.448], [0.94, 1.506, 4.951], [0.696, 6.574, 5.803], [10.312, 4.283, 1.499], [9.79, 5.742, 7.252]], "Sc": [[9.243, 10.332, 6.117], [9.521, 5.59, 9.281], [7.273, 7.926, 6.86], [7.282, 2.972, 10.583], [3.736, 9.944, 2.975], [10.194, 8.293, 11.017], [0.965, 5.224, 4.3], [6.232, 4.52, 8.366], [3.863, 4.1, 3.214]], "Ta": [[6.966, 6.296, 3.912], [2.653, 4.055, 7.006], [10.918, 7.642, 6.982], [1.985, 7.438, 2.083], [4.009, 6.868, 5.101], [6.951, 7.849, 9.828], [1.372, 1.594, 3.145], [7.655, 1.955, 7.091], [6.628, 10.635, 0.715], [9.005, 4.716, 5.827], [3.724, 9.229, 10.428], [11.037, 3.135, 0.14], [1.536, 6.289, 9.815], [0.312, 2.067, 6.651], [9.425, 0.488, 10.032], [8.704, 4.144, 2.561], [10.91, 9.072, 3.403], [6.939, 10.008, 3.856], [2.748, 9.763, 7.152], [3.767, 3.629, 10.867], [2.053, 1.186, 9.584], [4.454, 1.243, 5.386], [9.445, 0.647, 2.606]]}}, "run_times": ["melt and quench on the learned potential PET-MAD-S 1.6 (with VASP's single points, to correct its pressure), 6 runs (96 to 103 atoms): 5,459 to 7,252 s each on 4 vCPUs (AMD EPYC).", "r²SCAN+rVV10 relaxation in VASP, 6 runs (96 to 103 atoms): 519 to 4,183 s each on 16 vCPUs (AMD EPYC).", "r²SCAN response to a field in VASP, 4 runs (96 to 103 atoms): 1,844 to 2,942 s each on 16 vCPUs (AMD EPYC, Intel Xeon).", "r²SCAN+rVV10 force constants in VASP, 4 runs (96 to 103 atoms): 585 to 841 s each on 16 vCPUs (AMD EPYC, Intel Xeon).", "r²SCAN+rVV10 elastic constants in VASP, 6 runs (96 to 103 atoms): 1,205 to 1,713 s each on 16 vCPUs (AMD EPYC).", "HSE06 levels in VASP, 4 runs (96 to 103 atoms): 282 to 415 s each on 16 vCPUs (AMD EPYC, Intel Xeon).", "r²SCAN optical spectrum in VASP, 4 runs (96 to 103 atoms): 720 to 1,182 s each on 16 vCPUs (AMD EPYC)."]}